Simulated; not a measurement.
{"formula": "CaAgScS3", "space_group": "P2_1/m", "property": "point defect", "of": {"defect": "Ho on Ca's site"}, "method": {"name": "r²SCAN supercell at one k-point, searched from several starting structures in PBEsol, corrected for its size, and set against HSE06's band edges, with the 4f electrons of Ho held in the core, as many as Ho³⁺ has", "program": "VASP 6.6.1, with our DFT code for the band edges and the permittivity, and pydefect 0.10.1 for the correction", "known_error": "This sort of defect wasn't checked systematically, but donors' levels deeper than 0.1 eV were 0.4 eV from measured ones on average, and anion vacancies' 0.6 eV; any level at which the 4f shell of Ho gains or loses an electron is missing, and so is any charge that needs one; formation energies were 0.5 eV off for Schottky and Frenkel pairs, nearly all in halides, and a like calculation of neutral oxygen vacancies was 0.8 eV off."}, "notes": ["Charges from +1 to −1 were calculated, in a supercell of 48 atoms whose images lie 10.0 Å apart. There, at one mean-value k-point, away from Γ, VASP relaxed ten defect structures with PBEsol, and then, with r²SCAN, the best at each charge that the defect held. A relaxation stops, often at its first step in the second functional, once it is predicted to gain under 4 meV more in the first or 8 meV in the second, and that gain is counted. One that runs out of steps may have up to 50 meV left. The size correction (after Kumagai and Oba) uses a static permittivity of 16 to 30 by axis.", "Only the nearest neighbours are listed, so longer bonds may be left out.", "The remaining notes are on the crystal's structure and ground state.", "r²SCAN puts Cu's and Ag's filled d levels too high, so such a compound's gap is typically 0.6 to 1.1 eV too narrow, and can close."], "caution": "Some of these results are doubtful; see the notes after them.", "values": {"host_band_gap_eV": 1.56, "stable_charges": [1, 0], "transition_levels": [{"charges": "+1/0", "above_valence_band_eV": 1.54, "below_conduction_band_eV": 0.02, "kind": "shallow donor"}], "formation_energy_with_fermi_level_at_valence_band_top_eV": {"+1": -0.34, "0": 1.2}, "formation_energy_with_fermi_level_in_mid_gap_eV": 0.44, "growth_for_these_energies": {"favours_the_defect": "most", "chemical_potentials_from_elements_at_0_K_eV": {"Ho": -5.44, "Ca": -4.52}, "in_equilibrium_with": ["the phases into which the crystal would decompose, in its place", "elemental Ag", "solid CaS from the Materials Project", "solid AgScS₂ from the Materials Project", "solid CaHo₂S₄ from the Materials Project", "solid CaSc₂S₄ from the Materials Project"]}}, "structure": {"cell": {"a": 7.275, "b": 3.821, "c": 9.247, "beta": 106.5}, "sites": [["Ag", "2e", 0.112, 0.25, 0.0909], ["Ca", "2e", 0.26, 0.25, 0.7899], ["Sc", "2e", 0.6886, 0.25, 0.6536], ["S", "2e", 0.0659, 0.25, 0.3445], ["S", "2e", 0.567, 0.25, 0.3654], ["S", "2e", 0.6905, 0.25, 0.9583]], "relaxed_in": "r²SCAN", "starting_structure": "a calculated one from the Open Quantum Materials Database"}, "ground_state": {"method": "r²SCAN", "program": "our DFT code", "energy_above_hull_meV_per_atom": 80, "magnetic_order": "none"}, "notes_on_the_results": {"notes": ["Aligned by the mean electrostatic potential, HSE06's valence-band top lies 0.38 eV below r²SCAN's, and its conduction-band bottom 0.25 eV above r²SCAN's, whose gap is 0.93 eV with the supercell's settings. Unless it is said below, a deep level stays put while those edges move, so its depth changes by that edge's shift.", "The level (+1/0) is shallow: no deeper state of its electron was found by a search that began in PBEsol, and a hydrogen-like model with a calculated band mass of 0.58 free-electron masses binds it by roughly 0.018 eV.", "At a charge of +1, it has 7 S at 2.80 to 2.99 Å and 1 Ag at 3.22 Å, where Ca had 7 S at 2.89 to 3.08 Å and 1 Ag at 3.26 Å.", "These energies put the crystal 80 meV per atom above its competing phases of other formulas, so it is taken as level with them, which narrows the chemical potentials' range or fixes them.", "The 4f electrons of Ho are held in the core, so any band edge, level or trapping that they would bring is left out. At a charge of −1 the extra electrons spread widely from each of the search's usual starting structures that settled in PBEsol, whose conduction band lies too low. So four distorted starting structures were relaxed again at a k-point where that band lies 0.39 eV higher. None gave a settled structure with those electrons localised in the gap. A DX centre isn't ruled out.", "With the Fermi level less than 0.34 eV above the valence-band top its energy is below zero, so it would form until it had pushed the Fermi level back. No growth is in equilibrium with so unstable a crystal. Its own atoms' chemical potentials are on average 0.08 eV higher than those that are used, and one element's may be many times that, which would shift the formation energies, but not the levels."]}, "run_times": {"this_property": ["Our DFT code, r²SCAN single point (12 atoms, 36 k-points): 8 s on 4 vCPUs (AMD EPYC).", "Our DFT code, HSE06 single point with band energies (12 atoms, 70 k-points, bands at 2 k-points): 2.1 min on 16 vCPUs (AMD EPYC).", "Our DFT code, r²SCAN single point with band energies (12 atoms, 80 k-points, bands at 4 k-points): 8 s on 4 vCPUs (AMD EPYC).", "Our DFT code, r²SCAN DFPT Γ-point phonons, permittivity and Born charges with their ground state (12 atoms, 96 k-points, further k-points of its own for the field's response): 1.7 min on 16 vCPUs (AMD EPYC).", "pydefect, finite-size charge corrections, 9 runs: 2 to 3 s each on 4 vCPUs (AMD EPYC), summing to 23 s.", "Its runs, timed or not, include those on the perfect crystal, and any on an element, but not those behind its hull of competing phases."]}}